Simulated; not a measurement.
{"formula": "Bi2Te3", "space_group": "R-3m", "property": "refractive index and optical absorption", "method": {"name": "r²SCAN with spin–orbit coupling, by independent particles, without excitons, local fields or phonons", "program": "dft"}, "notes": ["Optical spectrum by independent particles, in the DFT code with r²SCAN and spin–orbit coupling, on the structure that r²SCAN+rVV10 relaxed, without excitons, local fields or phonons. Each transition is smeared by 0.1 eV, which limits how well an onset is placed.", "Local fields would lower the index and the absorption most for light polarised perpendicular to its layers.", "The remaining notes are on the crystal's structure and ground state.", "The ground state's two gaps alone don't show whether spin–orbit coupling has inverted the bands.", "Without spin–orbit coupling, the gap in r²SCAN+rVV10 of a compound of Pb, Bi or Po can be far wider than the real one, as it is in PbTe and Bi₂Te₃.", "With spin–orbit coupling a gap in r²SCAN+rVV10 is usually too narrow, unless the bands are inverted, so it needn't be nearer the real one than the gap without."], "caution": "Some of these results are doubtful; see the notes after them.", "structure": {"cell": {"a": 4.393, "c": 31.47}, "sites": [["Bi", "6c", 0, 0, 0.3982], ["Te", "3a", 0, 0, 0], ["Te", "6c", 0, 0, 0.2141]], "relaxed_in": "r²SCAN+rVV10", "starting_structure": "a measured one from the Crystallography Open Database"}, "values": {"refractive_index_at_589_nm": null, "onset_of_direct_absorption_at_1_per_μm_eV": null}, "measured": ["The measured band gap is 0.175 eV, a direct gap, at 2 K, by Landau-level spectroscopy, on a film, taken here to be of the form with space group R-3m (Mohelský et al., arXiv:2004.13565, 2020).", "The measured electronic permittivity is 50, along c (quoted by Richter et al., Physica Status Solidi B, 1977).", "The measured electronic permittivity is 85, in the basal plane (quoted by Richter et al., Physica Status Solidi B, 1977).", "A measured gap includes the effects of vibrations and of spin–orbit coupling, which usually narrow it, and an optical one is lower again by the exciton's binding. Where the gap is indirect, a value that isn't said to be direct or indirect may be the lowest direct gap."], "ground_state": {"method": "r²SCAN+rVV10", "program": "dft", "energy_above_hull_meV_per_atom": 0, "magnetic_order": "none"}, "notes_on_the_results": {"notes": ["Since the spectrum couldn't be moved to HSE06's gap, none of the figures in these notes is given as a value.", "The coupling has inverted r²SCAN's bands, as their symmetry shows, so the gap has closed and opened again. A shift would move such a gap the wrong way. So the spectrum isn't moved to HSE06's gap. r²SCAN's least direct gap is 0.18 eV with the coupling and 0.72 without, and its band gap 0.07 and 0.72.", "Averaged over polarisations, absorption reaches 1 per μm (10⁴ cm⁻¹) at 0.18 eV, which is 0.11 eV above the band gap of 0.07 eV, and 10 per μm at 0.80 eV. At 589 nm (2.10 eV) it is 85 per μm.", "The polarisations' onsets lie close together: their spread, from where one reaches 1 per μm to where all do, is 0.01 eV.", "Up to 7 eV, the mean ε₂ has a peak of 46 at 1.6 eV.", "With the ions held, the mean permittivity is 55.22 in the static limit, for a long-wave index of 7.43 and a birefringence of 1.969. At 589 nm the mean refractive index is 3.47 (3.43 across c and 3.57 along c), with a birefringence of 0.147. That photon's energy lies above the direct gap, so the index there is the real part of a complex one, and can change fast with the wavelength. The mean index doesn't rise from 656 nm to 486, where it is 4.21 and 3.00, so it has no Abbe number.", "Sunlight (AM1.5G) offers 69.0 mA/cm² above the band gap of 0.07 eV, of which a film 500 nm thick on a mirror, with no reflection at its front, absorbs 68.9. With only the radiative loss of a perfect absorber with that gap, the film's efficiency would be 0.1%.", "Without the coupling, by the same functional and shift, absorption would reach 1 per μm at 0.95 eV, which is 0.23 eV above its band gap of 0.72 eV; at 589 nm the absorption would be 102 per μm and the index 6.52; the film's efficiency would be 20.6%.", "The remaining notes are on the crystal's structure and ground state.", "Learned potentials relaxed some other structures of this formula and put them higher, and DFT didn't calculate them, so one may still be lower."], "on_the_method": {"known_error": "Our tests don't cover a spectrum that fails its checks."}}, "run_times": {"this_property": ["r²SCAN single point, 2 runs (5 atoms): 3 s (64 k-points) and 7 s (338 k-points) on 4 vCPUs (Intel Xeon).", "r²SCAN single point with band energies, 2 runs (5 atoms, 144 k-points): 5 s (bands at 23 k-points) and 9 s (bands at 94 k-points) on 4 vCPUs (Intel Xeon).", "HSE06 single point with band energies (5 atoms, 100 k-points, bands at 5 k-points): 51 s on 16 vCPUs (Intel Xeon).", "r²SCAN+SOC single point with band energies (5 atoms, 100 k-points, with a search for the band edges): 62 s on 16 vCPUs (Intel Xeon).", "r²SCAN+SOC ground state and band symmetries (5 atoms, 6×6×6 k-mesh): 51 s on 16 vCPUs (Intel Xeon).", "r²SCAN+SOC single point with independent-particle optics (5 atoms, 392 k-points, 3,136-point k-mesh for the optics, 62 empty bands): 5.8 min on 16 vCPUs (Intel Xeon).", "r²SCAN single point with independent-particle optics (5 atoms, 392 k-points, 3,136-point k-mesh for the optics, 31 empty bands): 56 s on 16 vCPUs (Intel Xeon).", "r²SCAN single point with independent-particle optics (5 atoms, 242 k-points, 31 empty bands): 2.9 min on 4 vCPUs (Intel Xeon).", "Together these used 2.7 vCPU-hours."]}}